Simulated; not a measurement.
{"formula": "CaMg2N2", "space_group": "P-3m1", "property": "point defect", "of": {"defect": "interstitial H"}, "method": {"name": "r²SCAN supercell at one k-point, searched from several starting structures in PBEsol, corrected for its size, and set against HSE06's band edges", "program": "VASP 6.6.1, with our DFT code for the band edges and the permittivity, and pydefect 0.10.1 for the correction", "known_error": "Hydrogen's levels were 0.07 eV from measured ones on average in eight semiconductors, though in wide gaps it came out deep where a shallow state is also seen; formation energies were 0.5 eV off for Schottky and Frenkel pairs, nearly all in halides, and a like calculation of neutral oxygen vacancies was 0.8 eV off."}, "notes": ["Charges from +1 to −1 were calculated, in a supercell of 90 atoms whose images lie 10.6 Å apart. There, at one mean-value k-point, away from Γ, VASP relaxed ten defect structures with PBEsol, and then, with r²SCAN, the best at each charge that the defect held. A relaxation stops, often at its first step in the second functional, once it is predicted to gain under 4 meV more in the first or 8 meV in the second, and that gain is counted. One that runs out of steps may have up to 50 meV left. The size correction (after Kumagai and Oba) uses a static permittivity of 13 to 21 by axis.", "Aligned by the mean electrostatic potential, HSE06's valence-band top lies 0.53 eV below r²SCAN's, and its conduction-band bottom 0.04 eV below r²SCAN's, whose gap is 2.77 eV with the supercell's settings. Unless it is said below, a deep level stays put while those edges move, so its depth changes by that edge's shift.", "Only its likeliest places were calculated, so a lower one may have been missed. Only the nearest neighbours are listed, so longer bonds may be left out. HSE06 often makes so wide a gap too narrow, by a few tenths of an eV or, in the widest, by over 2 eV, so levels may lie further from one edge or both than is given, and one just inside the true gap may be missed. The edges' error also passes into the formation energies of charged states, and of those with a shallow or localised carrier.", "The remaining notes are on the crystal's structure and ground state.", "The gap in r²SCAN is typically 20 to 30% too narrow, by our tests."], "caution": "Some of these results are doubtful; see the notes after them.", "structure": {"cell": {"a": 3.53, "c": 6.056}, "sites": [["Ca", "1a", 0, 0, 0], ["Mg", "2d", "1/3", "2/3", 0.3598], ["N", "2d", "1/3", "2/3", 0.7331]], "relaxed_in": "r²SCAN", "starting_structure": "a calculated one from the Materials Project"}, "values": {"host_band_gap_eV": 3.25, "stable_charges": [1, -1], "further_charges_may_be_stable": true, "transition_levels": [{"charges": "+1/-1", "above_valence_band_eV": 2.38, "below_conduction_band_eV": 0.87}], "formation_energy_with_fermi_level_at_valence_band_top_eV": {"+1": -0.71, "-1": 4.05}, "formation_energy_with_fermi_level_in_mid_gap_eV": 0.91, "growth_for_these_energies": {"favours_the_defect": "most", "chemical_potentials_from_elements_at_0_K_eV": {"H": -0.71}, "in_equilibrium_with": ["H₂ gas at 1000 K and 1 bar"]}}, "ground_state": {"method": "r²SCAN", "program": "our DFT code", "energy_above_hull_meV_per_atom": 0, "magnetic_order": "none"}, "notes_on_the_results": {"notes": ["The level (+1/−1) is where those two charges cross, but the charge 0 may be stable between them, since the search for a trapped electron found only one that has at most a quarter of its orbital on any one atom, and whose depth this method can't give. Such a carrier can still be a small polaron that one atom shares with its neighbours. By r²SCAN or r²SCAN+rVV10, with the self-interaction taken out, most that we examined had over two thirds of their orbital on seven atoms. The charge of −1 may not be stable at all, since the state at a charge of 0 may lie lower.", "At a charge of +1, it has 1 N at 1.01 Å. At a charge of −1, it has 6 Mg at 2.14 Å and 6 N at 2.60 Å.", "These further numbers aren't settled. A state at a charge of 0 isn't counted, since a carrier might trap itself more deeply. If it is counted, then by r²SCAN's own states, at +1, 0 and −1, the metastable (+1/0) lies 0.09 eV below the conduction-band bottom. At a charge of 0 the search for a trapped electron found one that is bound by 0.47 eV, but only 22% of it lies on its leading atom. The distortion that traps the electron costs 0.86 eV, so that its light would peak at 1.92 eV.", "H₂ is taken as no richer than at 1000 K and 1 bar, and all else is at 0 K. With the Fermi level less than 0.71 eV above the valence-band top its energy is below zero, so it would form until it had pushed the Fermi level back."]}, "run_times": {"this_property": ["Our DFT code, r²SCAN single point (5 atoms, 196 k-points): 4 s on 4 vCPUs (AMD EPYC).", "Our DFT code, HSE06 single point with band energies (5 atoms, 196 k-points, bands at 2 k-points): 14 s on 16 vCPUs (AMD EPYC).", "Our DFT code, r²SCAN single point with band energies (5 atoms, 320 k-points, bands at 4 k-points): 5 s on 4 vCPUs (AMD EPYC).", "Our DFT code, r²SCAN DFPT Γ-point phonons, permittivity and Born charges with their ground state (5 atoms, 288 k-points, further k-points of its own for the field's response): 13 s on 16 vCPUs (AMD EPYC).", "pydefect, finite-size charge corrections, 14 runs: 2 to 6 s each on 4 vCPUs (AMD EPYC), summing to 43 s.", "Its runs, timed or not, include those on the perfect crystal, and any on an element, but not those behind its hull of competing phases."]}}